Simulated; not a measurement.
{"formula": "Sr4SnTe5", "space_group": "I4/mmm", "property": "band gap", "method": {"name": "HSE06, without phonons or spin–orbit coupling, but for the values that name the coupling", "program": "dft", "known_error": "In our tests on 150 semiconductors to which it gave 1 to 4 eV, HSE06 missed the measured gap by 0.3 eV on average, and was up to about 1 eV too narrow in ionic ones."}, "notes": ["The change that spin–orbit coupling makes to the gap is from HSE06 made self-consistent with it.", "In our tests on 16 gaps under 4 eV, HSE06 with the coupling was 0.2 eV narrower than measured on average, and it can be 1 eV narrower in an ionic crystal.", "Coordinates of k are in the reciprocal axes of the conventional cell."], "structure": {"cell": {"a": 4.669, "c": 33.121}, "sites": [["Sr", "4e", 0, 0, 0.1994], ["Sr", "4e", 0, 0, 0.4011], ["Sn", "2a", 0, 0, 0], ["Te", "2b", 0, 0, 0.5], ["Te", "4e", 0, 0, 0.0978], ["Te", "4e", 0, 0, 0.3002]], "relaxed_in": "r²SCAN+rVV10", "starting_structure": "a calculated one from the Alexandria database"}, "values": {"band_gap_eV": 1.22, "gap_type": "direct", "valence_top_at": "zone-boundary point k = (0.5, 0, 0.5)", "conduction_bottom_at": "zone-boundary point k = (0.5, 0, 0.5)", "least_direct_gap_eV": 1.22, "band_gap_with_spin_orbit_eV": 1.08, "least_direct_gap_with_spin_orbit_eV": 1.08}, "ground_state": {"method": "r²SCAN+rVV10", "program": "dft", "energy_above_hull_meV_per_atom": 20, "band_gap_eV": 1.01, "band_gap_with_spin_orbit_eV": 0.88, "magnetic_order": "none"}, "run_times": {"this_property": ["HSE06 single point with band energies, 2 runs (10 atoms): 16 s (25 k-points, bands at 1 k-point) and 35 s (49 k-points, bands at 4 k-points) on 16 vCPUs (AMD EPYC).", "HSE06+SOC single point with band energies (10 atoms, 25 k-points, bands at 1 k-point): 89 s on 32 vCPUs (AMD EPYC).", "Together these used 61 vCPU-minutes."]}}